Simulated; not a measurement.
{"formula": "C7H8BrNO2", "space_group": "P2_1/c", "property": "orbital make-up of the electronic states", "method": {"name": "r²SCAN+rVV10, with Löwdin's projections of the states", "program": "our DFT code", "known_error": "In our tests on 61 crystals, our DFT code and VASP agreed within 0.05 eV on a centre and 1 point on a share nine times in ten, but another choice of orbitals often changes a share by 10 to 60% of itself, and typically moves a centre by 0.1 eV, or by 0.3 for an early metal's d and 0.7 for a metal's p."}, "notes": ["Our DFT code projects the states on free atoms' orbitals, made orthogonal by Löwdin's method, and our own script averages over energy, so counts and shares are approximate.", "A shell's centre is the mean energy of the middle 80% of its filled states, over all its element's atoms, and its marks are the means around their 10% and 90% points. Its count includes its share of the bonds, so a formally empty shell has one too.", "What a shell has below the lowest energy that is counted, as in the 2s bands of N, O and F, is left out, so its count can be short.", "Energies are from the valence-band top, and states are counted down to −12 eV. A shell may have gaps between its marks, so its centre is a mean and needn't be a level. Weight in a distant band can pull a mark far out, and the centre too.", "The shares of the highest filled and the lowest empty state are means over any states that are degenerate with them. Those within 0.3 eV can differ, since a flatter band nearby can outweigh that state.", "The rest of the states lies in shells that aren't named, such as most elements' outer s, or in no orbital, as between the atoms.", "These states are calculated without spin–orbit coupling, which would split Br 4p.", "The remaining notes are on the crystal's structure and ground state.", "In a crystal of molecules, the gap in r²SCAN+rVV10 was typically 35 to 45% narrower than by G₀W₀ in our tests."], "values": {"filled_shells": {"C 2p": {"electrons_per_atom": 2.7, "centre_eV": -4.94, "lower_mark_eV": -9.7, "upper_mark_eV": -1.1}, "H 1s": {"electrons_per_atom": 0.6, "centre_eV": -6.51, "lower_mark_eV": -9.9, "upper_mark_eV": -3.1}, "O 2p": {"electrons_per_atom": 4.7, "centre_eV": -4.27, "lower_mark_eV": -8.9, "upper_mark_eV": -1.3}, "N 2p": {"electrons_per_atom": 3.9, "centre_eV": -7.75, "lower_mark_eV": -9.7, "upper_mark_eV": -4.4}, "Br 4p": {"electrons_per_atom": 5.7, "centre_eV": -0.43, "lower_mark_eV": -1.0, "upper_mark_eV": -0.1}}, "shares_within_0.3_eV_of_the_valence_band_top_percent": {"Br 4p": 91, "C 2p": 5, "O 2p": 2, "N 2p": 1, "the rest": 1}, "shares_within_0.3_eV_of_the_conduction_band_bottom_percent": {"C 2p": 78, "O 2p": 15, "H 1s": 2, "the rest": 5}, "shares_of_the_highest_filled_state_percent": {"Br 4p": 95, "C 2p": 3, "O 2p": 1, "N 2p": 1, "the rest": 1}, "shares_of_the_lowest_empty_state_percent": {"C 2p": 77, "O 2p": 15, "H 1s": 3, "the rest": 5}}, "structure": {"cell": {"a": 5.908, "b": 8.238, "c": 16.034, "beta": 97.31}, "sites": [["C", "4e", 0.0304, 0.112, 0.128], ["C", "4e", 0.0802, 0.7099, 0.0165], ["C", "4e", 0.126, 0.2051, 0.9961], ["C", "4e", 0.14, 0.626, 0.0978], ["C", "4e", 0.172, 0.6996, 0.3819], ["C", "4e", 0.183, 0.1163, 0.069], ["C", "4e", 0.2265, 0.7095, 0.9547], ["H", "4e", 0.022, 0.0956, 0.8065], ["H", "4e", 0.037, 0.0639, 0.2555], ["H", "4e", 0.2486, 0.5297, 0.7105], ["H", "4e", 0.2393, 0.209, 0.9479], ["H", "4e", 0.2862, 0.6952, 0.334], ["H", "4e", 0.3415, 0.0486, 0.08], ["H", "4e", 0.3423, 0.0261, 0.6577], ["H", "4e", 0.3839, 0.6406, 0.9639], ["O", "4e", 0.0373, 0.6553, 0.1581], ["O", "4e", 0.309, 0.5217, 0.0999], ["N", "4e", 0.0785, 0.0075, 0.2011], ["Br", "4e", 0.4184, 0.1599, 0.7743]], "relaxed_in": "r²SCAN+rVV10", "starting_structure": "a measured one from the Crystallography Open Database"}, "ground_state": {"method": "r²SCAN+rVV10", "program": "our DFT code", "energy_above_hull_meV_per_atom": 167, "magnetic_order": "none"}, "notes_on_the_results": {"notes": ["The remaining notes are on the crystal's structure and ground state.", "Its volume ends 5% smaller than in the measured structure from which it began. The calculation leaves out thermal and zero-point expansion."]}, "run_times": {"this_property": ["Our DFT code, r²SCAN+rVV10 single point with density of states (76 atoms, 45 k-points, 280-point k-mesh for the density of states): 3.8 min on 16 vCPUs (Intel Xeon)."]}}